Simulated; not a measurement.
{"formula": "ZnSe", "space_group": "P6_3mc", "property": "band gap under pressure", "method": {"name": "r²SCAN, from cells of slightly less and more volume with the shape and atoms relaxed, at 0 K", "program": "dft", "known_error": "In our tests of r²SCAN on nine mostly stiff crystals without moments, the gap's dE/d ln V was on average 1.0 eV from the measured one and its dE/dP 7 meV per GPa, though a soft crystal's error per GPa can be many times that."}, "notes": ["The remaining notes are on the crystal's structure and ground state.", "A crystal with this formula and space group has been made, but this one began from another, predicted structure, and needn't have the same arrangement of atoms.", "The gap in r²SCAN is typically 20 to 30% too narrow, by our tests."], "values": {"gap_slope_with_pressure_meV_per_GPa": 66.2, "gap_slope_with_log_volume_eV": -4.3, "least_direct_gap_slope_with_log_volume_eV": -4.3, "hydrostatic_bulk_modulus_GPa": 65.0}, "measured": ["Measured on ZnSe (cubic ZnS type, F-43m): bulk modulus 60 GPa (mean cation polyhedral modulus, equals crystal's by symmetry).", "Measured on ZnSe (zincblende, F-43m): bulk modulus 62.4 GPa.", "Measured on ZnSe (F-43m): pressure slope of the gap 72 meV/GPa.", "Measured on ZnSe (F-43m): pressure slope of the gap 67 meV/GPa (direct gap, linear coefficient of quadratic fit)."], "structure": {"cell": {"a": 4.004, "c": 13.112}, "sites": [["Zn", "2a", 0, 0, 0], ["Zn", "2b", "1/3", "2/3", 0.2498], ["Se", "2a", 0, 0, 0.187], ["Se", "2b", "1/3", "2/3", 0.4374]], "relaxed_in": "r²SCAN", "starting_structure": "a calculated one from the Alexandria database"}, "ground_state": {"method": "r²SCAN", "program": "dft", "energy_above_hull_meV_per_atom": 0, "band_gap_eV": 1.89, "magnetic_order": "none"}, "notes_on_the_results": {"notes": ["With 2% less and more volume (steps of 0.02 in ln V), and the shape and atoms relaxed, the pressure changes by +1.36 and −1.24 GPa, which is a bulk modulus of 65.0 GPa. Each 1% of volume changes a by 0.34% and c by 0.32%.", "The r²SCAN gap changes by +87 meV when squeezed and by −85 meV when stretched, so dE/d ln V is −4.30 eV and dE/dP is 66.2 meV per GPa.", "The gap stays direct, so the least direct gap has nearly the same slope."]}, "run_times": {"this_property": ["r²SCAN relaxation in a fixed cell, 5 runs (8 atoms, 243 k-points): from 14 s (1 step) to 30 s (3 steps) on 4 vCPUs (AMD EPYC), summing to 95 s.", "r²SCAN single point with band energies, 3 runs (8 atoms, 72 k-points): from 9 s to 13 s (both of those: bands at 40 k-points) on 4 vCPUs (AMD EPYC), summing to 35 s.", "Together these used 8.7 vCPU-minutes."]}}